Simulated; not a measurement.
{"material": "amorphous Mg₀.₉Hf₀.₁O₁.₁ on GaN", "family": "amorphous insulators on GaN and silicon carbide", "design": {"channel": "GaN", "host": "Mg", "guest": "Hf", "share": 0.1, "nitrogen": 0}, "what": "one cell of amorphous Mg₀.₉Hf₀.₁O₁.₁", "formula": "Hf6Mg54O66", "method": "Quenched from the melt with the learned potential PET-MAD, which also gave the vibrations, and relaxed with its cell in r²SCAN (our DFT code). The gap with vibrations is from one snapshot, so its difference from the gap at rest is noisy. A gap is at Γ. It passes over one filled level for every 20 anions, and up to as many empty ones that are spread over fewer than ten atoms. The optical permittivity is from r²SCAN in VASP.", "check_against_measurements": {"summary": "Barriers for holes were compared with 18 photoemission values from three groups, mostly of simple oxides on GaN. A change of insulator within one group's values was 0.63 eV off, against 1.03 eV for predicting no change, but among the metal oxides alone it was hardly better than predicting no change. Barriers for electrons failed the same check (1.6 eV off, no better than no change), and oxynitrides, the interface's own dipole and the other properties are unchecked.", "properties": {"barrier for holes": {"bar": "missed, with an error in a change of 0.63 eV, where 0.5 was allowed and predicting no change gives 1.03", "least_change_taken_as_resolved": "0.65 eV"}}, "failed": {"barrier for electrons": "an error in a change of 1.63 eV, against a bar of 0.50 and 1.60 for predicting no change"}}, "known_limit": "Against 12 measured cases on GaN and SiC, ten of this method's conduction edges were within about 0.8 eV, as often high as low. MgO's was about 3 eV too low, and that of an oxide of Al and Ti 1.5 eV too high. So a change in the barrier for electrons between insulators was no better than predicting none.", "caveats": ["By our own rule, a cell is partly crystallised if its cations' strongest Bragg peak is over half a perfect crystal's. Glassy ones have 0.15 to 0.4 of it, and some lie between.", "The hybrid's gaps of these glasses can miss those of real films by about 2 eV either way. Silica's is 9.9 eV against a measured 8.9 (Afanas'ev and Stesmans, 2000), and MgO's barriers on GaN are 2.3 eV for holes and 0.1 for electrons, against a measured 1.2 and 2.8 (Supardan and colleagues, 2019)."], "quench_ps": 14.7, "partly_crystallised": false, "density_g_cm3": 4.004, "optical_permittivity_zz": 3.099, "gap_ev": {"r2scan": 3.66, "hse06": 4.635, "dielectric_dependent_pbe0": 6.056, "dielectric_dependent_pbe0_with_vibrations": 5.692}, "cations": {"Hf": {"anions_around": 6.167, "median_bond_angstrom": 2.101}, "Mg": {"anions_around": 4.926, "median_bond_angstrom": 2.052}}, "largest_force_left_ev_angstrom": 0.052, "structure_from_learned_potential": {"lattice_angstrom": [[11.27, 0.0, 0.0], [0.0, 11.27, 0.0], [0.0, 0.0, 11.27]], "sites_fractional": [["Mg", 0.9781, 0.5888, 0.0653], ["O", 0.3572, 0.8054, 0.0126], ["Mg", 0.3435, 0.4424, 0.332], ["O", 0.5613, 0.9508, 0.1094], ["Mg", 0.5795, 0.3046, 0.873], ["Mg", 0.6729, 0.3558, 0.6333], ["Mg", 0.8091, 0.7354, 0.8953], ["Mg", 0.3367, 0.9504, 0.6128], ["Mg", 0.1022, 0.5622, 0.3445], ["O", 0.7267, 0.3595, 0.2985], ["O", 0.512, 0.6948, 0.8394], ["O", 0.5212, 0.9776, 0.6001], ["Mg", 0.457, 0.2031, 0.5184], ["Hf", 0.8326, 0.8846, 0.3962], ["O", 0.1427, 0.6781, 0.4984], ["Mg", 0.2481, 0.9711, 0.3689], ["O", 0.2333, 0.8532, 0.2354], ["Mg", 0.4925, 0.8717, 0.4148], ["O", 0.2067, 0.3167, 0.8346], ["Mg", 0.0548, 0.1334, 0.1642], ["O", 0.5627, 0.6601, 0.07], ["O", 0.7252, 0.7845, 0.7537], ["O", 0.0916, 0.4477, 0.6581], ["Mg", 0.8241, 0.1562, 0.8393], ["O", 0.5635, 0.7101, 0.5794], ["O", 0.8707, 0.5803, 0.6668], ["Hf", 0.1982, 0.4982, 0.8255], ["O", 0.4689, 0.7586, 0.2669], ["O", 0.2725, 0.5784, 0.2388], ["O", 0.0109, 0.913, 0.3872], ["O", 0.8547, 0.711, 0.446], ["Mg", 0.9129, 0.3855, 0.2301], ["Mg", 0.5431, 0.5808, 0.3818], ["O", 0.1564, 0.9221, 0.895], ["O", 0.894, 0.3162, 0.8405], ["O", 0.5383, 0.2408, 0.677], ["Hf", 0.6069, 0.558, 0.9147], ["Mg", 0.165, 0.1193, 0.6414], ["O", 0.5971, 0.4528, 0.7664], ["O", 0.8311, 0.8219, 0.2234], ["O", 0.2943, 0.2587, 0.5899], ["O", 0.3228, 0.0488, 0.0504], ["Mg", 0.0194, 0.3817, 0.4998], ["O", 0.0111, 0.1262, 0.7385], ["Mg", 0.5853, 0.0896, 0.7504], ["Mg", 0.789, 0.2133, 0.3734], ["O", 0.9408, 0.4839, 0.3813], ["Mg", 0.0385, 0.0487, 0.8988], ["Mg", 0.0592, 0.8312, 0.2419], ["O", 0.4257, 0.2435, 0.9231], ["Mg", 0.3009, 0.7201, 0.3431], ["O", 0.0493, 0.4242, 0.1276], ["Mg", 0.6786, 0.0389, 0.5291], ["O", 0.0362, 0.499, 0.903], ["Mg", 0.3891, 0.6508, 0.1206], ["Mg", 0.5584, 0.2989, 0.3088], ["Mg", 0.3573, 0.2417, 0.7548], ["Mg", 0.0493, 0.2974, 0.7518], ["O", 0.3382, 0.53, 0.7027], ["O", 0.2942, 0.5543, 0.971], ["O", 0.6824, 0.6371, 0.2928], ["O", 0.614, 0.1622, 0.4156], ["O", 0.6516, 0.9121, 0.3402], ["Mg", 0.6702, 0.4873, 0.1765], ["Mg", 0.7837, 0.4478, 0.4372], ["O", 0.8347, 0.5245, 0.1442], ["O", 0.5954, 0.414, 0.0146], ["Mg", 0.8982, 0.8764, 0.0579], ["Mg", 0.8857, 0.4868, 0.8109], ["O", 0.9351, 0.2074, 0.2701], ["O", 0.294, 0.3154, 0.1301], ["O", 0.5413, 0.9496, 0.8574], ["Mg", 0.2644, 0.4376, 0.5683], ["Mg", 0.3406, 0.1683, 0.2304], ["O", 0.6577, 0.1508, 0.9092], ["Mg", 0.4587, 0.3463, 0.0931], ["Mg", 0.5316, 0.815, 0.9759], ["Mg", 0.2117, 0.4661, 0.1157], ["O", 0.3883, 0.2723, 0.372], ["O", 0.5031, 0.4576, 0.2467], ["O", 0.362, 0.8216, 0.7286], ["O", 0.9848, 0.8188, 0.6767], ["Mg", 0.2951, 0.6905, 0.5987], ["O", 0.0289, 0.6664, 0.2239], ["O", 0.0778, 0.1846, 0.0012], ["Hf", 0.7527, 0.6841, 0.5884], ["Mg", 0.2541, 0.2184, 0.9854], ["O", 0.7496, 0.8738, 0.5573], ["Mg", 0.3946, 0.9071, 0.1705], ["Mg", 0.502, 0.5421, 0.6309], ["O", 0.7733, 0.5732, 0.9034], ["O", 0.1766, 0.1225, 0.3024], ["Mg", 0.6945, 0.9848, 0.9596], ["Mg", 0.0377, 0.6284, 0.6355], ["O", 0.0344, 0.9603, 0.1224], ["O", 0.1701, 0.6711, 0.7666], ["O", 0.3108, 0.0735, 0.7409], ["O", 0.1878, 0.9903, 0.5329], ["O", 0.8195, 0.3101, 0.5416], ["O", 0.5176, 0.1953, 0.1699], ["O", 0.8443, 0.064, 0.4533], ["O", 0.3422, 0.821, 0.4811], ["Mg", 0.0045, 0.3412, 0.9852], ["Hf", 0.6502, 0.7824, 0.193], ["Hf", 0.5463, 0.827, 0.7118], ["O", 0.8652, 0.9913, 0.9053], ["Mg", 0.0842, 0.8484, 0.5334], ["O", 0.7578, 0.0833, 0.688], ["Mg", 0.1943, 0.9146, 0.0636], ["O", 0.0557, 0.2113, 0.5213], ["O", 0.1795, 0.4158, 0.4153], ["O", 0.6568, 0.5137, 0.5307], ["O", 0.3965, 0.5453, 0.4762], ["O", 0.4122, 0.0092, 0.3184], ["Mg", 0.8424, 0.921, 0.7103], ["Mg", 0.8979, 0.1611, 0.5984], ["O", 0.721, 0.822, 0.0178], ["Mg", 0.5712, 0.0576, 0.2676], ["Mg", 0.3307, 0.7055, 0.8627], ["Mg", 0.066, 0.7921, 0.8326], ["Mg", 0.3244, 0.9611, 0.8696], ["Mg", 0.0172, 0.0967, 0.3914], ["Mg", 0.8671, 0.6333, 0.2816], ["Mg", 0.2152, 0.2455, 0.4281], ["Mg", 0.4939, 0.1072, 0.019], ["O", 0.9633, 0.7432, 0.9645]]}, "structure_after_r2scan": {"lattice_angstrom": [[11.292, -0.046, -0.063], [-0.046, 11.261, 0.143], [-0.063, 0.143, 11.22]], "sites_fractional": [["Mg", 0.979, 0.5924, 0.0624], ["O", 0.3574, 0.8017, 0.0221], ["Mg", 0.344, 0.4363, 0.3249], ["O", 0.5603, 0.9462, 0.1122], ["Mg", 0.5822, 0.3045, 0.8711], ["Mg", 0.6738, 0.3629, 0.6327], ["Mg", 0.8053, 0.7357, 0.8994], ["Mg", 0.3389, 0.9573, 0.6154], ["Mg", 0.0975, 0.5277, 0.2953], ["O", 0.7253, 0.3591, 0.295], ["O", 0.5072, 0.6977, 0.8443], ["O", 0.5221, 0.9826, 0.6051], ["Mg", 0.4588, 0.2055, 0.5192], ["Hf", 0.8332, 0.8848, 0.399], ["O", 0.1469, 0.6905, 0.5068], ["Mg", 0.2515, 0.9661, 0.3729], ["O", 0.2336, 0.8473, 0.2432], ["Mg", 0.4937, 0.861, 0.4199], ["O", 0.2105, 0.3179, 0.8305], ["Mg", 0.0566, 0.1301, 0.1645], ["O", 0.5667, 0.6572, 0.0723], ["O", 0.7214, 0.7851, 0.7563], ["O", 0.0906, 0.4508, 0.6552], ["Mg", 0.8253, 0.1566, 0.8397], ["O", 0.5598, 0.7148, 0.5814], ["O", 0.8695, 0.5825, 0.6703], ["Hf", 0.2011, 0.4991, 0.8181], ["O", 0.4736, 0.7472, 0.2752], ["O", 0.2688, 0.5715, 0.232], ["O", 0.0112, 0.9147, 0.389], ["O", 0.8539, 0.7099, 0.4495], ["Mg", 0.9026, 0.3819, 0.228], ["Mg", 0.5388, 0.5845, 0.3675], ["O", 0.1559, 0.9222, 0.8967], ["O", 0.8926, 0.3185, 0.8478], ["O", 0.5414, 0.2444, 0.676], ["Hf", 0.6034, 0.5575, 0.9112], ["Mg", 0.1658, 0.1264, 0.644], ["O", 0.592, 0.4578, 0.7623], ["O", 0.8343, 0.8229, 0.2264], ["O", 0.2968, 0.2649, 0.5871], ["O", 0.3228, 0.0468, 0.0505], ["Mg", 0.0209, 0.3841, 0.4974], ["O", 0.0108, 0.1316, 0.7412], ["Mg", 0.5866, 0.0909, 0.75], ["Mg", 0.7874, 0.2131, 0.3742], ["O", 0.9389, 0.4809, 0.3741], ["Mg", 0.0387, 0.0488, 0.9034], ["Mg", 0.0599, 0.8305, 0.2481], ["O", 0.4283, 0.2439, 0.922], ["Mg", 0.2847, 0.7058, 0.3635], ["O", 0.0553, 0.4285, 0.1408], ["Mg", 0.6792, 0.0382, 0.5302], ["O", 0.0421, 0.4964, 0.9072], ["Mg", 0.3974, 0.6452, 0.133], ["Mg", 0.5582, 0.2974, 0.3041], ["Mg", 0.3606, 0.2459, 0.7525], ["Mg", 0.0466, 0.3014, 0.7603], ["O", 0.3355, 0.5375, 0.6944], ["O", 0.3001, 0.5488, 0.964], ["O", 0.6888, 0.6311, 0.2911], ["O", 0.6143, 0.1609, 0.4149], ["O", 0.6527, 0.9084, 0.3411], ["Mg", 0.6699, 0.4906, 0.1699], ["Mg", 0.7802, 0.4521, 0.4317], ["O", 0.8368, 0.5229, 0.1384], ["O", 0.5964, 0.4125, 0.0119], ["Mg", 0.9012, 0.8754, 0.0589], ["Mg", 0.8865, 0.4902, 0.8175], ["O", 0.9307, 0.2039, 0.2633], ["O", 0.2948, 0.311, 0.1253], ["O", 0.5427, 0.9496, 0.8603], ["Mg", 0.2632, 0.4449, 0.5589], ["Mg", 0.3417, 0.1627, 0.2289], ["O", 0.6594, 0.1508, 0.9092], ["Mg", 0.4586, 0.3424, 0.0858], ["Mg", 0.5305, 0.8137, 0.9804], ["Mg", 0.2191, 0.4623, 0.1007], ["O", 0.3894, 0.2679, 0.3683], ["O", 0.5006, 0.4578, 0.2373], ["O", 0.3587, 0.8287, 0.7374], ["O", 0.982, 0.8259, 0.6765], ["Mg", 0.2849, 0.7054, 0.6197], ["O", 0.0286, 0.6687, 0.2168], ["O", 0.0785, 0.1883, 0.0012], ["Hf", 0.7491, 0.6843, 0.5901], ["Mg", 0.2562, 0.2151, 0.9818], ["O", 0.7485, 0.8734, 0.5578], ["Mg", 0.3954, 0.898, 0.1781], ["Mg", 0.4967, 0.5453, 0.6191], ["O", 0.7693, 0.5734, 0.9025], ["O", 0.1772, 0.1201, 0.3019], ["Mg", 0.6951, 0.9854, 0.9618], ["Mg", 0.0334, 0.6303, 0.6276], ["O", 0.0383, 0.9588, 0.122], ["O", 0.1689, 0.6748, 0.7691], ["O", 0.3127, 0.0785, 0.7427], ["O", 0.1897, 0.9982, 0.5352], ["O", 0.8177, 0.3129, 0.5412], ["O", 0.5184, 0.1925, 0.1682], ["O", 0.8456, 0.0644, 0.4555], ["O", 0.3418, 0.824, 0.4884], ["Mg", 0.0036, 0.3437, 0.9957], ["Hf", 0.655, 0.7823, 0.1952], ["Hf", 0.5446, 0.8283, 0.7155], ["O", 0.8659, 0.9929, 0.9096], ["Mg", 0.0854, 0.8563, 0.5384], ["O", 0.7584, 0.083, 0.6888], ["Mg", 0.1968, 0.91, 0.0669], ["O", 0.0547, 0.2128, 0.5177], ["O", 0.1781, 0.4131, 0.4079], ["O", 0.6568, 0.5177, 0.5286], ["O", 0.3978, 0.5392, 0.4638], ["O", 0.4137, 0.0039, 0.319], ["Mg", 0.8396, 0.9217, 0.7109], ["Mg", 0.8982, 0.1636, 0.598], ["O", 0.7226, 0.8226, 0.0213], ["Mg", 0.5709, 0.0545, 0.27], ["Mg", 0.3285, 0.7081, 0.8739], ["Mg", 0.0641, 0.7944, 0.831], ["Mg", 0.3231, 0.9616, 0.8697], ["Mg", 0.0174, 0.0971, 0.3921], ["Mg", 0.871, 0.6336, 0.2815], ["Mg", 0.2157, 0.2434, 0.4262], ["Mg", 0.4942, 0.1041, 0.0191], ["O", 0.962, 0.7438, 0.9622]]}, "run_times": ["r²SCAN and HSE06 on the channel's crystal in our DFT code (4 atoms): 11 s on 16 vCPUs (Intel Xeon).", "melt, quench and vibrations of the glass with PET-MAD, 6 runs (126 atoms): 3,063 to 3,180 s each on 4 vCPUs (AMD EPYC).", "r²SCAN relaxation of the glass in our DFT code, 6 runs (126 atoms): 109 to 370 s each on 16 vCPUs (AMD EPYC, Intel Xeon).", "levels of the glass in our DFT code, once with HSE06 and twice with dielectric-dependent PBE0, 6 runs (126 atoms): 371 to 721 s each on 16 vCPUs (AMD EPYC).", "melt and quench of the insulator on the channel with PET-MAD, 10 runs (309 atoms): 768 to 3,282 s each on 16 vCPUs (AMD EPYC, Intel Xeon).", "r²SCAN relaxation of the stack in our DFT code, 10 runs (399 atoms): 414 to 1,823 s each on 16 vCPUs (Intel Xeon)."]}